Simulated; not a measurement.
{"formula": "Mg2Ir5ZnB2", "space_group": "P4/mbm", "property": "optical response and colour of a metal", "method": {"name": "r²SCAN", "program": "dft", "known_error": "In our tests on 21 metals, its reflectance near 633 nm missed the measured one by 4 percentage points in the median, but by 19 to 28 in copper, TiN and AuAl₂, and in an earlier test by 38 in VN."}, "notes": ["The spectrum is that of independent particles, without local fields or spin–orbit coupling. The free electrons' damping isn't calculated, but taken as 0.1 eV. The transitions between bands are smeared by 0.1 eV, and their lifetimes, which would smooth peaks and dips, are left out.", "A reflectance is a flat surface's at normal incidence, and the colour is that of its mirror reflection in daylight. They and ε are means over polarisations. The film is free-standing and has that mean ε, and the sunlight is AM1.5G. The sphere is far smaller than the wavelength, and a value for a range is a mean over photon energy. The dip is the lowest clear local minimum from 390 to 750 nm, and its place is only rough.", "The lowest plasmon is taken as the first energy at which ε₁ rises through zero with an ε₂ under 2, or under 5 if that zero is sharp. The strongest peak of energy loss can lie far higher. Over 8 eV ε₁ often grazes zero, so the plasmon can be many eV wide, and another zero could have counted. Its energy hasn't been tested against measurement."], "values": {"unscreened_plasma_energy_of_free_electrons_eV": 5.39, "least_unscreened_plasma_energy_over_polarisations_eV": 4.09, "polarisation_of_plasmon_and_onset": "along c", "lowest_plasmon_eV": 22.07, "interband_onset_eV": null, "reflectance_percent": {"450 nm": 45, "550 nm": 40, "633 nm": 47, "650 nm": 49}, "permittivity_at_633_nm": {"ε1": -1.0, "ε2": 12}, "dip_in_reflectance": {"wavelength_nm": 530, "reflectance_percent": 39}, "interband_ε2": {"0.5 eV": 37, "0.75 eV": 30, "1 eV": 21, "1.25 eV": 17, "1.5 eV": 17, "2 eV": 11, "3 eV": 11, "5 eV": 9.7}, "plasmonic_quality_−ε1/ε2_at_633_nm": 0.09, "colour_CIELAB": {"L*": 71, "a*": 7, "b*": -3, "C*": 7}, "sunlight_absorbed_by_an_opaque_piece_percent": 42, "daylight_through_a_10_nm_film_percent": 37, "width_of_hyperbolic_range_eV": 0.0, "absorption_of_a_small_sphere_in_water_um2_per_um3": {"400 to 700 nm": 19, "700 to 1350 nm": 6.7}, "mean_interband_ε2_from_800_to_2500_nm": 23}, "structure": {"cell": {"a": 9.39, "c": 2.919}, "sites": [["Mg", "4g", 0.1767, 0.6767, 0], ["Ir", "2c", 0, 0.5, 0.5], ["Ir", "8j", 0.0707, 0.2152, 0.5], ["Zn", "2a", 0, 0, 0], ["B", "4g", 0.373, 0.873, 0]], "relaxed_in": "r²SCAN", "starting_structure": "a calculated one from the Materials Project"}, "ground_state": {"method": "r²SCAN", "program": "dft", "energy_above_hull_meV_per_atom": 0, "magnetic_order": "none"}, "notes_on_the_results": {"notes": ["The DFT code found the electrons' ground state again for the spectrum, with its own PAW datasets, at the structure that an earlier build had relaxed. The spectrum's ε₁ includes, at each photon energy, the part from the empty bands above those that are summed, and from the atoms' cores where their datasets allow that.", "The free electrons' plasma energy is 5.39 eV (4.1 across c and 7.3 along c). The plasmon is given for light polarised along c, where the crystal conducts best. That polarisation's ε₁ first rises through zero at 2.12 eV, but with an ε₂ of 7.6 that is too damped to count as a plasmon. The lowest zero that is sharp, or has little loss, is the plasmon at 22.07 eV.", "Up to 8 eV, the mean ε₂ of the transitions between bands has a local peak of 14 at 2.7 eV. For light polarised along c, the ε₂ of the transitions between bands is already over 1 at 0.3 eV, the lowest energy that is looked at, so no onset is given. A clear window, in which it stays under 1 just above the plasmon, is looked for only where the plasmon lies under 5 eV.", "Between 0.5 and 5 eV, a small sphere of it in water absorbs with its most prominent peak at 1.99 eV, where its cross-section for each volume is 19 μm² per μm³ and ε is −1.9 + 7.8i for the polarisation that absorbs most. By 5 eV that cross-section has risen further, to 48. The sphere's plasmon needs ε₁ near −3.5 and a small ε₂.", "From 6.39 eV to 7.65 eV, ε₁ is negative for one polarisation and positive for another, and that is the widest of several such stretches. But to count as hyperbolic it has to be larger in size than ε₂ in both, and no such range is 0.05 eV wide. Within that stretch it comes nearest at 6.92 eV, where ε is 2.0 + 6.4i across c and −1.4 + 6.4i along c.", "ε₁ only grazes zero at the plasmon of 22.07 eV, so a small change in ε₁ would remove that crossing. At energies just above the plasmon it stays under 0.01, and it turns negative again at 22.13 eV. Its widest positive stretch after that is from 23.36 eV to the spectrum's end, at 24.00 eV."]}, "run_times": {"this_property": ["r²SCAN single point with independent-particle optics (20 atoms, 256 k-points, 135 empty bands, k·p interpolation between the k-points): 1.7 min on 16 vCPUs (Intel Xeon)."]}}